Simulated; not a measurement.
{"formula": "Sr4ZnAl3", "space_group": "Pmm2", "property": "electric field gradients and quadrupole couplings", "method": {"name": "r²SCAN", "program": "dft", "known_error": "In our tests on 74 crystals, 83 quadrupole couplings of various elements lay typically 10% from the measured ones, and within 25% four times in five, though small ones can be far off."}, "notes": ["The gradients are for atoms at rest. Vzz is the tensor's principal value of largest size. A coupling is the size of eQVzz/h, for the isotope's tabulated quadrupole moment Q (Stone, IAEA, INDC(NDS)-0833, 2021). A site's number counts its element's sites in the structure's order."], "caution": "Some of these results are doubtful; see the notes after them.", "values": {"sites": {"Sr1": {"Vzz_1e21_V_per_m2": 3.0, "asymmetry": 0.1, "isotope": "87Sr", "quadrupole_coupling_size_MHz": 22.1, "highest_NQR_line_MHz": 3.68}, "Sr2": {"Vzz_1e21_V_per_m2": -1.88, "asymmetry": 0.17, "isotope": "87Sr", "quadrupole_coupling_size_MHz": 13.9, "highest_NQR_line_MHz": 2.31}, "Sr3": {"Vzz_1e21_V_per_m2": 1.92, "asymmetry": 0.36, "isotope": "87Sr", "quadrupole_coupling_size_MHz": 14.2, "highest_NQR_line_MHz": 2.34}, "Sr4": {"Vzz_1e21_V_per_m2": 2.96, "asymmetry": 0.03, "isotope": "87Sr", "quadrupole_coupling_size_MHz": 21.8, "highest_NQR_line_MHz": 3.64}, "Zn": {"Vzz_1e21_V_per_m2": -7.53, "asymmetry": 0.15, "isotope": "67Zn", "quadrupole_coupling_size_MHz": 22.2, "highest_NQR_line_MHz": 6.64}, "Al1": {"Vzz_1e21_V_per_m2": -1.28, "asymmetry": 0.09, "Vzz_axis": "along a", "isotope": "27Al", "quadrupole_coupling_size_MHz": 4.54, "highest_NQR_line_MHz": 1.36}, "Al2": {"Vzz_1e21_V_per_m2": -1.99, "asymmetry": 0.89, "Vzz_axis": "along a", "isotope": "27Al", "quadrupole_coupling_size_MHz": 7.06, "highest_NQR_line_MHz": 1.9}, "Al3": {"Vzz_1e21_V_per_m2": -1.3, "asymmetry": 0.21, "Vzz_axis": "along a", "isotope": "27Al", "quadrupole_coupling_size_MHz": 4.59, "highest_NQR_line_MHz": 1.37}}}, "structure": {"cell": {"a": 4.585, "b": 4.977, "c": 11.652}, "sites": [["Sr", "1a", 0, 0, 0], ["Sr", "1b", 0, 0.5, 0.4952], ["Sr", "1c", 0.5, 0, 0.7116], ["Sr", "1d", 0.5, 0.5, 0.2134], ["Zn", "1a", 0, 0, 0.3094], ["Al", "1b", 0, 0.5, 0.7976], ["Al", "1c", 0.5, 0, 0.4028], ["Al", "1d", 0.5, 0.5, 0.9143]], "relaxed_in": "r²SCAN", "starting_structure": "a calculated one from the Alexandria database"}, "ground_state": {"method": "r²SCAN", "program": "dft", "energy_above_hull_meV_per_atom": 42, "magnetic_order": "none"}, "notes_on_the_results": {"notes": ["By Löwdin's projections, Al1's p orbital along the axis of Vzz holds 0.77 electrons, and the two across it 0.84 each on average; Al2's p orbital along the axis of Vzz holds 1.03 electrons, and the two across it 0.93 each on average; Al3's p orbital along the axis of Vzz holds 0.78 electrons, and the two across it 0.84 each on average. These counts move charge from anions to cations, so they compare only between sites with like neighbours, and to about 0.03 electron. In our tests an imbalance of under 0.2 electron followed the gradient poorly.", "At Sr1, Sr2, Sr3, Sr4 and Zn, a coarser mesh of k-points may change the gradient by up to a quarter, or by 0.04 × 10²¹ V/m² where it is small.", "Where the asymmetry is near 1, Vzz's sign and axis say little."]}, "run_times": {"this_property": ["r²SCAN single point with electric field gradients, 2 runs (8 atoms): 13 s (720 k-points) and 24 s (1,440 k-points) on 16 vCPUs (AMD EPYC).", "r²SCAN single point (8 atoms, 336 k-points): 35 s on 4 vCPUs (AMD EPYC).", "Together these used 12 vCPU-minutes."]}}